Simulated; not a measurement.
{"formula": "Rb2Li2PuSe4", "space_group": "C2/m", "property": "electric field gradients and quadrupole couplings", "method": {"name": "r²SCAN+rVV10", "program": "dft", "known_error": "In our tests on 74 crystals, none a known magnet or with a U, 83 quadrupole couplings lay typically 10% from the measured ones, but small ones can be far off, and in four salts with nearly degenerate d orbitals Fe's Mössbauer splittings were mostly 1.6 to 3 times too large."}, "notes": ["The gradients are for atoms at rest. Vzz is the tensor's principal value of largest size. A coupling is the size of eQVzz/h, for the isotope's tabulated quadrupole moment Q (Stone, IAEA, INDC(NDS)-0833, 2021). A site's number counts its element's sites in the structure's order.", "Spin–orbit coupling is left out, which can move the gradients at and beside Pu. In our tests it moved some heavy elements' by next to nothing, and Bi's in Bi₂Se₃ by over half.", "The gradients are those of the magnetic state, whose order, uneven filling of the orbitals or slight distortion can give a site a gradient or an asymmetry that the structure's symmetry forbids. Where it makes a site's atoms differ, the largest is given. An NQR line leaves out the hyperfine field of that order, which would split it.", "The remaining notes are on the crystal's structure and ground state.", "A partly filled 5f shell has several states in r²SCAN, and a calculation can end in one that is up to 0.1 eV per atom above the lowest, with another gap and another ranking of the magnetic orders.", "r²SCAN puts the filled 5f levels of plutonium too high and the empty ones too low, so the real gap may be much wider than r²SCAN's.", "With spin–orbit coupling a gap in r²SCAN+rVV10 is usually too narrow, so it needn't be nearer the real one than the gap without.", "r²SCAN+rVV10 can choose the wrong magnetic order, or give one to a crystal that really has none."], "caution": "Some of these results are doubtful; see the notes after them.", "values": {"sites": {"Rb": {"Vzz_1e21_V_per_m2": -2.24, "asymmetry": 0.08, "isotope": "87Rb", "quadrupole_coupling_size_MHz": 7.24, "highest_NQR_line_MHz": 3.62}, "Li": {"Vzz_1e21_V_per_m2": -0.051, "asymmetry": 0.27, "Vzz_axis": "along b", "isotope": "7Li", "quadrupole_coupling_size_MHz": 0.05, "highest_NQR_line_MHz": 0.025}, "Pu": {"Vzz_1e21_V_per_m2": null}, "Se1": {"Vzz_1e21_V_per_m2": 5.16, "asymmetry": 0.93}, "Se2": {"Vzz_1e21_V_per_m2": -1.91, "asymmetry": 0.54}}}, "structure": {"cell": {"a": 15.385, "b": 4.262, "c": 7.874, "beta": 109.5}, "sites": [["Rb", "4i", 0.1379, 0, 0.5624], ["Li", "4i", 0.3175, 0, 0.0089], ["Pu", "2a", 0, 0, 0], ["Se", "4i", 0.1937, 0, 0.1678], ["Se", "4i", 0.4833, 0, 0.229]], "relaxed_in": "r²SCAN+rVV10", "starting_structure": "a calculated one from the Alexandria database"}, "ground_state": {"method": "r²SCAN+rVV10", "program": "dft", "energy_above_hull_meV_per_atom": 0, "magnetic_order": "antiferromagnetic", "kind_of_order_is_decided_in_this_method": false}, "notes_on_the_results": {"notes": ["In 10²¹ V/m², Vzz comes out as +14.5 (asymmetry 0.22) at Pu. That isn't given as a value, since the f shell may be partly filled, and this calculation can't be relied on for which of its orbitals are filled.", "Where the asymmetry is near 1, Vzz's sign and axis say little.", "The remaining notes are on the crystal's structure and ground state.", "The ground state's moments on plutonium are the spins alone, without the orbital moments that spin–orbit coupling brings. The real moments on plutonium, and their order, may be quite different, or they may vanish.", "The magnetic order is undecided, since the lowest states are too close to rank with confidence.", "The magnetic order is in doubt, since the runs that ranked the orders may have filled the orbitals differently."]}, "run_times": {"this_property": ["r²SCAN+rVV10 single point with electric field gradients (18 atoms, 108 k-points, spin-polarised): 4.4 min on 16 vCPUs (Intel Xeon)."]}}